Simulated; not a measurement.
{"formula": "Sr2Cu3Au", "space_group": "Fmmm", "property": "Bader charges", "method": {"name": "r²SCAN, with Bader's analysis of the density", "program": "our DFT code", "known_error": "In our tests on over 100 crystals, our DFT code's and VASP's mean charges of an element differed by 0.01 e in the median, and by about 0.3 e at most, in perchlorates, where our DFT code's match a calculation with all the electrons."}, "notes": ["A Bader charge is not an oxidation state: in a salt it's usually smaller, and in an alloy it also counts how the atoms share the space.", "Our own script averages the atoms' charges, and gives any maximum of the density on a bond between two like atoms of a non-metal or metalloid to those atoms.", "Electrons between the atoms, as in an electride, count as an atom's unless the density has a maximum there.", "The values leave out spin–orbit coupling."], "values": {"mean_charges_e": {"Sr": 1.38, "Cu": -0.54, "Au": -1.15}, "mean_basin_volumes_Å3": {"Sr": 19.5, "Cu": 22.3, "Au": 31.5}}, "structure": {"cell": {"a": 8.4, "b": 8.711, "c": 15.031}, "sites": [["Sr", "8f", 0.25, 0.25, 0.25], ["Sr", "8g", 0.2486, 0, 0], ["Cu", "8i", 0, 0, 0.3395], ["Cu", "16m", 0, 0.2414, 0.4194], ["Au", "8i", 0, 0, 0.167]], "relaxed_in": "r²SCAN", "starting_structure": "a calculated one from the Alexandria database"}, "ground_state": {"method": "r²SCAN", "program": "our DFT code", "energy_above_hull_meV_per_atom": 55, "magnetic_order": "none"}, "run_times": {"this_property": ["Our DFT code, r²SCAN single point with Bader charges (12 atoms, 360 k-points): 20 s on 16 vCPUs (Intel Xeon)."]}}